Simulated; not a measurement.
{"material": "amorphous Dy₀.₉Si₀.₁O₁.₅₅ on GaN", "family": "amorphous insulators on GaN and silicon carbide", "design": {"channel": "GaN", "host": "Dy", "guest": "Si", "share": 0.1, "nitrogen": 0}, "what": "one periodic stack of amorphous Dy₀.₉Si₀.₁O₁.₅₅ and GaN(0001), with two interfaces", "formula": "Dy36Ga120H18N120O71Si4", "method": "Quenched from the melt with the learned potential PET-MAD, and partly relaxed in r²SCAN (our DFT code) with the channel's inner planes held. The barriers use this stack's line-up, HSE06 edges for the channel, and dielectric-dependent PBE0 edges for the vibrating glass. The channel is two mirrored halves, whose backs are capped with hydrogen and face each other across a gap.", "check_against_measurements": {"summary": "Barriers for holes were compared with 18 photoemission values from three groups, mostly of simple oxides on GaN. A change of insulator within one group's values was 0.63 eV off, against 1.03 eV for predicting no change, but among the metal oxides alone it was hardly better than predicting no change. Barriers for electrons failed the same check (1.6 eV off, no better than no change), and oxynitrides, the interface's own dipole and the other properties are unchecked.", "properties": {"barrier for holes": {"bar": "missed, with an error in a change of 0.63 eV, where 0.5 was allowed and predicting no change gives 1.03", "least_change_taken_as_resolved": "0.65 eV"}}, "failed": {"barrier for electrons": "an error in a change of 1.63 eV, against a bar of 0.50 and 1.60 for predicting no change"}}, "known_limit": "Against 12 measured cases on GaN and SiC, ten of this method's conduction edges were within about 0.8 eV, as often high as low. MgO's was about 3 eV too low, and that of an oxide of Al and Ti 1.5 eV too high. So a change in the barrier for electrons between insulators was no better than predicting none. Where our DFT code holds a lanthanide's 4f shell in the core, it uses pslibrary's PAW files with an added f projector. That projector was set by agreement with VASP, so a repeat in VASP isn't wholly independent.", "caveats": ["The learned potential treated Dy as Y. DFT has Dy with its 4f shell in the core, so the edges leave out any 4f levels.", "By our own rule, a cell is partly crystallised if its cations' strongest Bragg peak is over half a perfect crystal's. Glassy ones have 0.15 to 0.4 of it, and some lie between.", "The hybrid's gaps of these glasses can miss those of real films by about 2 eV either way. Silica's is 9.9 eV against a measured 8.9 (Afanas'ev and Stesmans, 2000), and MgO's barriers on GaN are 2.3 eV for holes and 0.1 for electrons, against a measured 1.2 and 2.8 (Supardan and colleagues, 2019)."], "quench_ps": 13.8, "partly_crystallised": false, "strongest_bragg_peak_of_the_cations": 0.456, "barriers_ev": {"electrons": 1.249, "holes": 1.223}, "r2scan_gap_at_one_k_point_ev": 2.22, "largest_force_left_ev_angstrom": 0.038, "structure_from_learned_potential": {"lattice_angstrom": [[9.567, 5.524, 0.0], [-9.567, 5.524, 0.0], [0.0, 0.0, 45.649]], "sites_fractional": [["Ga", 0.9978, 0.4948, 0.6149], ["Ga", 0.1609, 0.8263, 0.6135], ["Ga", 0.9847, 0.9836, 0.6146], ["Ga", 0.1662, 0.3321, 0.6139], ["Ga", 0.3311, 0.6632, 0.6177], ["Ga", 0.3229, 0.1639, 0.6148], ["Ga", 0.501, 0.5044, 0.6141], ["Ga", 0.6608, 0.8368, 0.6133], ["Ga", 0.4912, 0.9995, 0.6158], ["Ga", 0.663, 0.3281, 0.6171], ["Ga", 0.8331, 0.6607, 0.613], ["Ga", 0.8335, 0.1605, 0.6139], ["N", 0.1648, 0.6613, 0.6013], ["N", 0.3245, 0.9976, 0.6007], ["N", 0.1545, 0.1584, 0.6008], ["N", 0.333, 0.5003, 0.6007], ["N", 0.4907, 0.8317, 0.6008], ["N", 0.4965, 0.3311, 0.602], ["N", 0.6697, 0.67, 0.6006], ["N", 0.8282, 0.9953, 0.5988], ["N", 0.6636, 0.1628, 0.6018], ["N", 0.8293, 0.4919, 0.6009], ["N", 0.9969, 0.8264, 0.5994], ["N", 0.9987, 0.3322, 0.6005], ["Ga", 0.1671, 0.6657, 0.5582], ["Ga", 0.3324, 0.9998, 0.5579], ["Ga", 0.1649, 0.1653, 0.5581], ["Ga", 0.3334, 0.5008, 0.558], ["Ga", 0.498, 0.833, 0.5582], ["Ga", 0.5, 0.3329, 0.5585], ["Ga", 0.6674, 0.6675, 0.5577], ["Ga", 0.833, 0.9995, 0.557], ["Ga", 0.6661, 0.1661, 0.5586], ["Ga", 0.8327, 0.4982, 0.5579], ["Ga", 0.9999, 0.833, 0.5571], ["Ga", 1.0, 0.3334, 0.5578], ["N", 0.0, 0.5, 0.5437], ["N", 0.1667, 0.8333, 0.5437], ["N", 0.0, 0.0, 0.5437], ["N", 0.1667, 0.3333, 0.5437], ["N", 0.3333, 0.6667, 0.5437], ["N", 0.3333, 0.1667, 0.5437], ["N", 0.5, 0.5, 0.5437], ["N", 0.6667, 0.8333, 0.5437], ["N", 0.5, 0.0, 0.5437], ["N", 0.6667, 0.3333, 0.5437], ["N", 0.8333, 0.6667, 0.5437], ["N", 0.8333, 0.1667, 0.5437], ["Ga", 0.0, 0.5, 0.5008], ["Ga", 0.1667, 0.8333, 0.5008], ["Ga", 0.0, 0.0, 0.5008], ["Ga", 0.1667, 0.3333, 0.5008], ["Ga", 0.3333, 0.6667, 0.5008], ["Ga", 0.3333, 0.1667, 0.5008], ["Ga", 0.5, 0.5, 0.5008], ["Ga", 0.6667, 0.8333, 0.5008], ["Ga", 0.5, 0.0, 0.5008], ["Ga", 0.6667, 0.3333, 0.5008], ["Ga", 0.8333, 0.6667, 0.5008], ["Ga", 0.8333, 0.1667, 0.5008], ["N", 0.1667, 0.6667, 0.4868], ["N", 0.3333, 1.0, 0.4868], ["N", 0.1667, 0.1667, 0.4868], ["N", 0.3333, 0.5, 0.4868], ["N", 0.5, 0.8333, 0.4868], ["N", 0.5, 0.3333, 0.4868], ["N", 0.6667, 0.6667, 0.4868], ["N", 0.8333, 1.0, 0.4868], ["N", 0.6667, 0.1667, 0.4868], ["N", 0.8333, 0.5, 0.4868], ["N", 0.0, 0.8333, 0.4868], ["N", 1.0, 0.3333, 0.4868], ["Ga", 0.1667, 0.6667, 0.444], ["Ga", 0.3333, 1.0, 0.444], ["Ga", 0.1667, 0.1667, 0.444], ["Ga", 0.3333, 0.5, 0.444], ["Ga", 0.5, 0.8333, 0.444], ["Ga", 0.5, 0.3333, 0.444], ["Ga", 0.6667, 0.6667, 0.444], ["Ga", 0.8333, 1.0, 0.444], ["Ga", 0.6667, 0.1667, 0.444], ["Ga", 0.8333, 0.5, 0.444], ["Ga", 0.0, 0.8333, 0.444], ["Ga", 1.0, 0.3333, 0.444], ["N", 0.0, 0.5, 0.4299], ["N", 0.1667, 0.8333, 0.4299], ["N", 0.0, 0.0, 0.4299], ["N", 0.1667, 0.3333, 0.4299], ["N", 0.3333, 0.6667, 0.4299], ["N", 0.3333, 0.1667, 0.4299], ["N", 0.5, 0.5, 0.4299], ["N", 0.6667, 0.8333, 0.4299], ["N", 0.5, 0.0, 0.4299], ["N", 0.6667, 0.3333, 0.4299], ["N", 0.8333, 0.6667, 0.4299], ["N", 0.8333, 0.1667, 0.4299], ["Ga", 0.0, 0.5, 0.3871], ["Ga", 0.1667, 0.8333, 0.3871], ["Ga", 0.0, 0.0, 0.3871], ["Ga", 0.1667, 0.3333, 0.3871], ["Ga", 0.3333, 0.6667, 0.3871], ["Ga", 0.3333, 0.1667, 0.3871], ["Ga", 0.5, 0.5, 0.3871], ["Ga", 0.6667, 0.8333, 0.3871], ["Ga", 0.5, 0.0, 0.3871], ["Ga", 0.6667, 0.3333, 0.3871], ["Ga", 0.8333, 0.6667, 0.3871], ["Ga", 0.8333, 0.1667, 0.3871], ["N", 0.1667, 0.6667, 0.373], ["N", 0.3333, 1.0, 0.373], ["N", 0.1667, 0.1667, 0.373], ["N", 0.3333, 0.5, 0.373], ["N", 0.5, 0.8333, 0.373], ["N", 0.5, 0.3333, 0.373], ["N", 0.6667, 0.6667, 0.373], ["N", 0.8333, 1.0, 0.373], ["N", 0.6667, 0.1667, 0.373], ["N", 0.8333, 0.5, 0.373], ["N", 0.0, 0.8333, 0.373], ["N", 1.0, 0.3333, 0.373], ["H", 0.3333, 1.0, 0.3507], ["H", 0.1667, 0.1667, 0.3507], ["H", 0.3333, 0.5, 0.3507], ["H", 0.5, 0.8333, 0.3507], ["H", 0.6667, 0.6667, 0.3507], ["H", 0.6667, 0.1667, 0.3507], ["H", 0.8333, 0.5, 0.3507], ["H", 0.0, 0.8333, 0.3507], ["H", 1.0, 0.3333, 0.3507], ["Ga", 0.0045, 0.5024, 0.0009], ["Ga", 0.165, 0.8378, 0.0015], ["Ga", 0.9997, 0.001, 0.997], ["Ga", 0.1703, 0.3365, 0.9986], ["Ga", 0.3341, 0.669, 0.9998], ["Ga", 0.3361, 0.1695, 0.9999], ["Ga", 0.5038, 0.502, 0.002], ["Ga", 0.6685, 0.834, 0.0013], ["Ga", 0.4996, 0.0017, 0.9979], ["Ga", 0.6697, 0.3385, 0.0003], ["Ga", 0.8394, 0.6709, 0.0063], ["Ga", 0.8358, 0.1727, 0.9993], ["N", 0.1693, 0.6708, 0.0145], ["N", 0.3362, 0.003, 0.0141], ["N", 0.1661, 0.1673, 0.0127], ["N", 0.336, 0.5025, 0.0137], ["N", 0.5027, 0.8367, 0.0131], ["N", 0.5024, 0.3363, 0.0147], ["N", 0.668, 0.6693, 0.0159], ["N", 0.8345, 0.0028, 0.0129], ["N", 0.6663, 0.1682, 0.0131], ["N", 0.8368, 0.5009, 0.0155], ["N", 0.0022, 0.8418, 0.0158], ["N", 0.0041, 0.3347, 0.0142], ["Ga", 0.167, 0.6672, 0.057], ["Ga", 0.3344, 0.0007, 0.0567], ["Ga", 0.1662, 0.1665, 0.0559], ["Ga", 0.333, 0.5, 0.0567], ["Ga", 0.5002, 0.8342, 0.0565], ["Ga", 0.5003, 0.3333, 0.0572], ["Ga", 0.666, 0.6671, 0.0582], ["Ga", 0.8345, 0.0008, 0.0562], ["Ga", 0.6664, 0.1663, 0.0562], ["Ga", 0.8337, 0.4987, 0.0578], ["Ga", 0.0016, 0.8362, 0.0578], ["Ga", 0.0008, 0.3332, 0.0567], ["N", 0.0, 0.5, 0.0709], ["N", 0.1667, 0.8333, 0.0709], ["N", 0.0, 0.0, 0.0709], ["N", 0.1667, 0.3333, 0.0709], ["N", 0.3333, 0.6667, 0.0709], ["N", 0.3333, 0.1667, 0.0709], ["N", 0.5, 0.5, 0.0709], ["N", 0.6667, 0.8333, 0.0709], ["N", 0.5, 0.0, 0.0709], ["N", 0.6667, 0.3333, 0.0709], ["N", 0.8333, 0.6667, 0.0709], ["N", 0.8333, 0.1667, 0.0709], ["Ga", 0.0, 0.5, 0.1138], ["Ga", 0.1667, 0.8333, 0.1138], ["Ga", 0.0, 0.0, 0.1138], ["Ga", 0.1667, 0.3333, 0.1138], ["Ga", 0.3333, 0.6667, 0.1138], ["Ga", 0.3333, 0.1667, 0.1138], ["Ga", 0.5, 0.5, 0.1138], ["Ga", 0.6667, 0.8333, 0.1138], ["Ga", 0.5, 0.0, 0.1138], ["Ga", 0.6667, 0.3333, 0.1138], ["Ga", 0.8333, 0.6667, 0.1138], ["Ga", 0.8333, 0.1667, 0.1138], ["N", 0.1667, 0.6667, 0.1278], ["N", 0.3333, 1.0, 0.1278], ["N", 0.1667, 0.1667, 0.1278], ["N", 0.3333, 0.5, 0.1278], ["N", 0.5, 0.8333, 0.1278], ["N", 0.5, 0.3333, 0.1278], ["N", 0.6667, 0.6667, 0.1278], ["N", 0.8333, 1.0, 0.1278], ["N", 0.6667, 0.1667, 0.1278], ["N", 0.8333, 0.5, 0.1278], ["N", 0.0, 0.8333, 0.1278], ["N", 1.0, 0.3333, 0.1278], ["Ga", 0.1667, 0.6667, 0.1707], ["Ga", 0.3333, 1.0, 0.1707], ["Ga", 0.1667, 0.1667, 0.1707], ["Ga", 0.3333, 0.5, 0.1707], ["Ga", 0.5, 0.8333, 0.1707], ["Ga", 0.5, 0.3333, 0.1707], ["Ga", 0.6667, 0.6667, 0.1707], ["Ga", 0.8333, 1.0, 0.1707], ["Ga", 0.6667, 0.1667, 0.1707], ["Ga", 0.8333, 0.5, 0.1707], ["Ga", 0.0, 0.8333, 0.1707], ["Ga", 1.0, 0.3333, 0.1707], ["N", 0.0, 0.5, 0.1847], ["N", 0.1667, 0.8333, 0.1847], ["N", 0.0, 0.0, 0.1847], ["N", 0.1667, 0.3333, 0.1847], ["N", 0.3333, 0.6667, 0.1847], ["N", 0.3333, 0.1667, 0.1847], ["N", 0.5, 0.5, 0.1847], ["N", 0.6667, 0.8333, 0.1847], ["N", 0.5, 0.0, 0.1847], ["N", 0.6667, 0.3333, 0.1847], ["N", 0.8333, 0.6667, 0.1847], ["N", 0.8333, 0.1667, 0.1847], ["Ga", 0.0, 0.5, 0.2276], ["Ga", 0.1667, 0.8333, 0.2276], ["Ga", 0.0, 0.0, 0.2276], ["Ga", 0.1667, 0.3333, 0.2276], ["Ga", 0.3333, 0.6667, 0.2276], ["Ga", 0.3333, 0.1667, 0.2276], ["Ga", 0.5, 0.5, 0.2276], ["Ga", 0.6667, 0.8333, 0.2276], ["Ga", 0.5, 0.0, 0.2276], ["Ga", 0.6667, 0.3333, 0.2276], ["Ga", 0.8333, 0.6667, 0.2276], ["Ga", 0.8333, 0.1667, 0.2276], ["N", 0.1667, 0.6667, 0.2416], ["N", 0.3333, 1.0, 0.2416], ["N", 0.1667, 0.1667, 0.2416], ["N", 0.3333, 0.5, 0.2416], ["N", 0.5, 0.8333, 0.2416], ["N", 0.5, 0.3333, 0.2416], ["N", 0.6667, 0.6667, 0.2416], ["N", 0.8333, 1.0, 0.2416], ["N", 0.6667, 0.1667, 0.2416], ["N", 0.8333, 0.5, 0.2416], ["N", 0.0, 0.8333, 0.2416], ["N", 1.0, 0.3333, 0.2416], ["H", 0.3333, 1.0, 0.2639], ["H", 0.1667, 0.1667, 0.2639], ["H", 0.3333, 0.5, 0.2639], ["H", 0.5, 0.8333, 0.2639], ["H", 0.6667, 0.6667, 0.2639], ["H", 0.6667, 0.1667, 0.2639], ["H", 0.8333, 0.5, 0.2639], ["H", 0.0, 0.8333, 0.2639], ["H", 1.0, 0.3333, 0.2639], ["O", 0.9886, 0.6529, 0.7039], ["O", 0.8325, 0.6768, 0.9657], ["Dy", 0.2835, 0.206, 0.7425], ["Dy", 0.3434, 0.9759, 0.797], ["Dy", 0.7911, 0.25, 0.6829], ["O", 0.0018, 0.2861, 0.7028], ["Dy", 0.4985, 0.5551, 0.7407], ["O", 0.9901, 0.9987, 0.9558], ["Dy", 0.5158, 0.8516, 0.8633], ["Dy", 0.8534, 0.515, 0.9348], ["Dy", 0.3127, 0.4412, 0.8634], ["Dy", 0.7055, 0.7134, 0.6749], ["O", 0.542, 0.201, 0.8869], ["O", 0.3378, 0.392, 0.712], ["O", 0.9992, 0.4925, 0.9612], ["O", 0.1257, 0.7933, 0.6549], ["O", 0.5714, 0.748, 0.7144], ["Dy", 0.1679, 0.7204, 0.7413], ["O", 0.9519, 0.4023, 0.7917], ["O", 0.1754, 0.335, 0.6541], ["O", 0.3391, 0.8397, 0.8898], ["O", 0.1886, 0.3505, 0.9579], ["O", 0.6419, 0.8408, 0.6531], ["O", 0.7106, 0.0168, 0.8881], ["Dy", 0.5737, 0.1564, 0.7411], ["O", 0.221, 0.0127, 0.9093], ["O", 0.1174, 0.0341, 0.712], ["O", 0.1171, 0.8258, 0.8447], ["O", 0.9461, 0.9391, 0.6539], ["O", 0.6609, 0.3205, 0.658], ["O", 0.7391, 0.6515, 0.9178], ["O", 0.9221, 0.8554, 0.8783], ["O", 0.9962, 0.9801, 0.8286], ["O", 0.645, 0.5377, 0.709], ["Dy", 0.0164, 0.8501, 0.9248], ["O", 0.1924, 0.5006, 0.9006], ["O", 0.8638, 0.1561, 0.6531], ["Dy", 0.1406, 0.6361, 0.8728], ["O", 0.5335, 0.5332, 0.6537], ["O", 0.4543, 0.9968, 0.6553], ["O", 0.674, 0.3541, 0.9601], ["O", 0.8516, 0.7029, 0.83], ["O", 0.051, 0.6818, 0.9124], ["O", 0.8436, 0.355, 0.9072], ["Dy", 0.1625, 0.1736, 0.8072], ["O", 0.3266, 0.6557, 0.6585], ["Dy", 0.7946, 0.0112, 0.9313], ["Dy", 0.4901, 0.8552, 0.6817], ["O", 0.4841, 0.9962, 0.9568], ["O", 0.7554, 0.1567, 0.7747], ["Dy", 0.6831, 0.7176, 0.8022], ["O", 0.1988, 0.7196, 0.7906], ["O", 0.0574, 0.1641, 0.7623], ["O", 0.4525, 0.2028, 0.771], ["O", 0.8411, 0.1773, 0.9591], ["O", 0.2977, 0.6141, 0.8407], ["O", 0.9964, 0.5091, 0.6575], ["Dy", 0.2842, 0.5746, 0.7933], ["O", 0.7897, 0.3427, 0.7289], ["O", 0.3043, 0.1675, 0.6553], ["Dy", 0.9762, 0.303, 0.749], ["O", 0.1802, 0.0106, 0.776], ["Dy", 0.209, 0.4782, 0.6881], ["Dy", 0.273, 0.9876, 0.6823], ["O", 0.1745, 0.5257, 0.743], ["Dy", 0.8002, 0.5383, 0.7367], ["Dy", 0.5181, 0.1864, 0.9346], ["Dy", 0.9794, 0.6119, 0.8087], ["Dy", 0.4884, 0.3471, 0.6781], ["Dy", 0.5174, 0.3553, 0.8058], ["O", 0.6552, 0.0498, 0.711], ["O", 0.3097, 0.8411, 0.708], ["Dy", 0.6792, 0.6672, 0.8713], ["O", 0.5008, 0.6643, 0.8915], ["O", 0.4513, 0.9727, 0.8364], ["Dy", 0.0414, 0.1354, 0.6755], ["O", 0.6879, 0.8305, 0.8425], ["O", 0.9673, 0.707, 0.7625], ["Si", 0.8047, 0.2608, 0.803], ["O", 0.991, 0.1498, 0.907], ["O", 0.4597, 0.9491, 0.7627], ["O", 0.6486, 0.5328, 0.7726], ["O", 0.6854, 0.8089, 0.9586], ["Dy", 0.9927, 0.9294, 0.7525], ["O", 0.9405, 0.5061, 0.851], ["O", 0.1451, 0.8429, 0.9622], ["Dy", 0.75, 0.2923, 0.8649], ["Dy", 0.1977, 0.1823, 0.9298], ["Si", 0.6937, 0.6682, 0.9508], ["Dy", 0.3755, 0.5391, 0.9298], ["Dy", 0.907, 0.0767, 0.8602], ["O", 0.3396, 0.1636, 0.8287], ["Dy", 0.6249, 0.9062, 0.7508], ["O", 0.8271, 0.1908, 0.8327], ["O", 0.1241, 0.2647, 0.8454], ["O", 0.4254, 0.1745, 0.7112], ["Si", 0.9795, 0.8441, 0.8456], ["O", 0.3312, 0.3816, 0.7832], ["O", 0.5347, 0.515, 0.8391], ["Dy", 0.2874, 0.8126, 0.936], ["O", 0.3382, 0.6743, 0.9596], ["O", 0.4956, 0.6973, 0.7774], ["O", 0.7865, 0.8683, 0.7682], ["O", 0.7008, 0.3185, 0.8144], ["Dy", 0.3432, 0.0385, 0.8676], ["O", 0.3548, 0.19, 0.9603], ["O", 0.851, 0.6454, 0.6548], ["Dy", 0.0173, 0.3492, 0.9296], ["O", 0.3479, 0.3564, 0.9044], ["O", 0.543, 0.5386, 0.9608], ["Si", 0.992, 0.6503, 0.6681]]}, "structure_after_r2scan": {"lattice_angstrom": [[9.567, 5.524, 0.0], [-9.567, 5.524, 0.0], [0.0, 0.0, 45.649]], "sites_fractional": [["Ga", 0.9979, 0.495, 0.6149], ["Ga", 0.1611, 0.8259, 0.6136], ["Ga", 0.9866, 0.9845, 0.6145], ["Ga", 0.1668, 0.3327, 0.6139], ["Ga", 0.3313, 0.6628, 0.6176], ["Ga", 0.3231, 0.1634, 0.615], ["Ga", 0.5015, 0.5036, 0.6141], ["Ga", 0.6617, 0.8362, 0.6135], ["Ga", 0.4915, 0.9989, 0.6157], ["Ga", 0.6639, 0.3276, 0.617], ["Ga", 0.8335, 0.6611, 0.6129], ["Ga", 0.8348, 0.1602, 0.6141], ["N", 0.165, 0.6612, 0.6012], ["N", 0.3247, 0.9972, 0.6008], ["N", 0.1557, 0.1594, 0.6008], ["N", 0.3339, 0.5004, 0.6007], ["N", 0.4915, 0.8314, 0.6009], ["N", 0.497, 0.3304, 0.602], ["N", 0.6699, 0.6693, 0.6006], ["N", 0.829, 0.995, 0.5989], ["N", 0.6645, 0.1622, 0.6019], ["N", 0.8298, 0.4923, 0.6008], ["N", 0.9974, 0.8262, 0.5993], ["N", 0.9993, 0.3326, 0.6005], ["Ga", 0.1671, 0.6657, 0.5582], ["Ga", 0.3324, 0.9998, 0.558], ["Ga", 0.1649, 0.1655, 0.5581], ["Ga", 0.3335, 0.5009, 0.558], ["Ga", 0.4981, 0.833, 0.5583], ["Ga", 0.5, 0.3329, 0.5586], ["Ga", 0.6675, 0.6676, 0.5577], ["Ga", 0.833, 0.9995, 0.5571], ["Ga", 0.6663, 0.166, 0.5587], ["Ga", 0.8327, 0.4983, 0.558], ["Ga", 1.0, 0.833, 0.5572], ["Ga", 1.0, 0.3335, 0.5579], ["N", 0.0, 0.5, 0.5437], ["N", 0.1667, 0.8333, 0.5437], ["N", 0.0, 0.0, 0.5437], ["N", 0.1667, 0.3333, 0.5437], ["N", 0.3333, 0.6667, 0.5437], ["N", 0.3333, 0.1667, 0.5437], ["N", 0.5, 0.5, 0.5437], ["N", 0.6667, 0.8333, 0.5437], ["N", 0.5, 0.0, 0.5437], ["N", 0.6667, 0.3333, 0.5437], ["N", 0.8333, 0.6667, 0.5437], ["N", 0.8333, 0.1667, 0.5437], ["Ga", 0.0, 0.5, 0.5008], ["Ga", 0.1667, 0.8333, 0.5008], ["Ga", 0.0, 0.0, 0.5008], ["Ga", 0.1667, 0.3333, 0.5008], ["Ga", 0.3333, 0.6667, 0.5008], ["Ga", 0.3333, 0.1667, 0.5008], ["Ga", 0.5, 0.5, 0.5008], ["Ga", 0.6667, 0.8333, 0.5008], ["Ga", 0.5, 0.0, 0.5008], ["Ga", 0.6667, 0.3333, 0.5008], ["Ga", 0.8333, 0.6667, 0.5008], ["Ga", 0.8333, 0.1667, 0.5008], ["N", 0.1667, 0.6667, 0.4868], ["N", 0.3333, 1.0, 0.4868], ["N", 0.1667, 0.1667, 0.4868], ["N", 0.3333, 0.5, 0.4868], ["N", 0.5, 0.8333, 0.4868], ["N", 0.5, 0.3333, 0.4868], ["N", 0.6667, 0.6667, 0.4868], ["N", 0.8333, 1.0, 0.4868], ["N", 0.6667, 0.1667, 0.4868], ["N", 0.8333, 0.5, 0.4868], ["N", 0.0, 0.8333, 0.4868], ["N", 1.0, 0.3333, 0.4868], ["Ga", 0.1667, 0.6667, 0.444], ["Ga", 0.3333, 1.0, 0.444], ["Ga", 0.1667, 0.1667, 0.444], ["Ga", 0.3333, 0.5, 0.444], ["Ga", 0.5, 0.8333, 0.444], ["Ga", 0.5, 0.3333, 0.444], ["Ga", 0.6667, 0.6667, 0.444], ["Ga", 0.8333, 1.0, 0.444], ["Ga", 0.6667, 0.1667, 0.444], ["Ga", 0.8333, 0.5, 0.444], ["Ga", 0.0, 0.8333, 0.444], ["Ga", 1.0, 0.3333, 0.444], ["N", 0.0, 0.5, 0.4299], ["N", 0.1667, 0.8333, 0.4299], ["N", 0.0, 0.0, 0.4299], ["N", 0.1667, 0.3333, 0.4299], ["N", 0.3333, 0.6667, 0.4299], ["N", 0.3333, 0.1667, 0.4299], ["N", 0.5, 0.5, 0.4299], ["N", 0.6667, 0.8333, 0.4299], ["N", 0.5, 0.0, 0.4299], ["N", 0.6667, 0.3333, 0.4299], ["N", 0.8333, 0.6667, 0.4299], ["N", 0.8333, 0.1667, 0.4299], ["Ga", 0.0, 0.5, 0.3871], ["Ga", 0.1667, 0.8333, 0.3871], ["Ga", 0.0, 0.0, 0.3871], ["Ga", 0.1667, 0.3333, 0.3871], ["Ga", 0.3333, 0.6667, 0.3871], ["Ga", 0.3333, 0.1667, 0.3871], ["Ga", 0.5, 0.5, 0.3871], ["Ga", 0.6667, 0.8333, 0.3871], ["Ga", 0.5, 0.0, 0.3871], ["Ga", 0.6667, 0.3333, 0.3871], ["Ga", 0.8333, 0.6667, 0.3871], ["Ga", 0.8333, 0.1667, 0.3871], ["N", 0.1667, 0.6667, 0.373], ["N", 0.3333, 1.0, 0.373], ["N", 0.1667, 0.1667, 0.373], ["N", 0.3333, 0.5, 0.373], ["N", 0.5, 0.8333, 0.373], ["N", 0.5, 0.3333, 0.373], ["N", 0.6667, 0.6667, 0.373], ["N", 0.8333, 1.0, 0.373], ["N", 0.6667, 0.1667, 0.373], ["N", 0.8333, 0.5, 0.373], ["N", 0.0, 0.8333, 0.373], ["N", 1.0, 0.3333, 0.373], ["H", 0.3333, 1.0, 0.3507], ["H", 0.1667, 0.1667, 0.3507], ["H", 0.3333, 0.5, 0.3507], ["H", 0.5, 0.8333, 0.3507], ["H", 0.6667, 0.6667, 0.3507], ["H", 0.6667, 0.1667, 0.3507], ["H", 0.8333, 0.5, 0.3507], ["H", 0.0, 0.8333, 0.3507], ["H", 1.0, 0.3333, 0.3507], ["Ga", 0.0056, 0.503, 0.0005], ["Ga", 0.1663, 0.8387, 0.001], ["Ga", 0.0012, 0.0014, 0.9968], ["Ga", 0.172, 0.3375, 0.9983], ["Ga", 0.3355, 0.6698, 0.9993], ["Ga", 0.3379, 0.1702, 0.9997], ["Ga", 0.5053, 0.5029, 0.0016], ["Ga", 0.67, 0.8348, 0.0011], ["Ga", 0.5009, 0.0026, 0.9977], ["Ga", 0.6712, 0.3392, 0.9999], ["Ga", 0.8407, 0.6712, 0.0059], ["Ga", 0.8372, 0.173, 0.9989], ["N", 0.1705, 0.6715, 0.0141], ["N", 0.3375, 0.0036, 0.014], ["N", 0.1677, 0.1681, 0.0124], ["N", 0.3378, 0.5036, 0.0134], ["N", 0.5041, 0.8375, 0.0129], ["N", 0.5041, 0.3374, 0.0145], ["N", 0.6695, 0.6701, 0.0157], ["N", 0.836, 0.0033, 0.0127], ["N", 0.668, 0.169, 0.0129], ["N", 0.8382, 0.5016, 0.0152], ["N", 0.0034, 0.8421, 0.0155], ["N", 0.0056, 0.3356, 0.0138], ["Ga", 0.1671, 0.6673, 0.0567], ["Ga", 0.3345, 0.0008, 0.0565], ["Ga", 0.1664, 0.1666, 0.0558], ["Ga", 0.3332, 0.5001, 0.0565], ["Ga", 0.5003, 0.8344, 0.0563], ["Ga", 0.5004, 0.3334, 0.057], ["Ga", 0.6661, 0.6671, 0.058], ["Ga", 0.8347, 0.0009, 0.0561], ["Ga", 0.6665, 0.1664, 0.056], ["Ga", 0.8338, 0.4988, 0.0576], ["Ga", 0.0018, 0.8363, 0.0576], ["Ga", 0.0009, 0.3333, 0.0565], ["N", 0.0, 0.5, 0.0709], ["N", 0.1667, 0.8333, 0.0709], ["N", 0.0, 0.0, 0.0709], ["N", 0.1667, 0.3333, 0.0709], ["N", 0.3333, 0.6667, 0.0709], ["N", 0.3333, 0.1667, 0.0709], ["N", 0.5, 0.5, 0.0709], ["N", 0.6667, 0.8333, 0.0709], ["N", 0.5, 0.0, 0.0709], ["N", 0.6667, 0.3333, 0.0709], ["N", 0.8333, 0.6667, 0.0709], ["N", 0.8333, 0.1667, 0.0709], ["Ga", 0.0, 0.5, 0.1138], ["Ga", 0.1667, 0.8333, 0.1138], ["Ga", 0.0, 0.0, 0.1138], ["Ga", 0.1667, 0.3333, 0.1138], ["Ga", 0.3333, 0.6667, 0.1138], ["Ga", 0.3333, 0.1667, 0.1138], ["Ga", 0.5, 0.5, 0.1138], ["Ga", 0.6667, 0.8333, 0.1138], ["Ga", 0.5, 0.0, 0.1138], ["Ga", 0.6667, 0.3333, 0.1138], ["Ga", 0.8333, 0.6667, 0.1138], ["Ga", 0.8333, 0.1667, 0.1138], ["N", 0.1667, 0.6667, 0.1278], ["N", 0.3333, 1.0, 0.1278], ["N", 0.1667, 0.1667, 0.1278], ["N", 0.3333, 0.5, 0.1278], ["N", 0.5, 0.8333, 0.1278], ["N", 0.5, 0.3333, 0.1278], ["N", 0.6667, 0.6667, 0.1278], ["N", 0.8333, 1.0, 0.1278], ["N", 0.6667, 0.1667, 0.1278], ["N", 0.8333, 0.5, 0.1278], ["N", 0.0, 0.8333, 0.1278], ["N", 1.0, 0.3333, 0.1278], ["Ga", 0.1667, 0.6667, 0.1707], ["Ga", 0.3333, 1.0, 0.1707], ["Ga", 0.1667, 0.1667, 0.1707], ["Ga", 0.3333, 0.5, 0.1707], ["Ga", 0.5, 0.8333, 0.1707], ["Ga", 0.5, 0.3333, 0.1707], ["Ga", 0.6667, 0.6667, 0.1707], ["Ga", 0.8333, 1.0, 0.1707], ["Ga", 0.6667, 0.1667, 0.1707], ["Ga", 0.8333, 0.5, 0.1707], ["Ga", 0.0, 0.8333, 0.1707], ["Ga", 1.0, 0.3333, 0.1707], ["N", 0.0, 0.5, 0.1847], ["N", 0.1667, 0.8333, 0.1847], ["N", 0.0, 0.0, 0.1847], ["N", 0.1667, 0.3333, 0.1847], ["N", 0.3333, 0.6667, 0.1847], ["N", 0.3333, 0.1667, 0.1847], ["N", 0.5, 0.5, 0.1847], ["N", 0.6667, 0.8333, 0.1847], ["N", 0.5, 0.0, 0.1847], ["N", 0.6667, 0.3333, 0.1847], ["N", 0.8333, 0.6667, 0.1847], ["N", 0.8333, 0.1667, 0.1847], ["Ga", 0.0, 0.5, 0.2276], ["Ga", 0.1667, 0.8333, 0.2276], ["Ga", 0.0, 0.0, 0.2276], ["Ga", 0.1667, 0.3333, 0.2276], ["Ga", 0.3333, 0.6667, 0.2276], ["Ga", 0.3333, 0.1667, 0.2276], ["Ga", 0.5, 0.5, 0.2276], ["Ga", 0.6667, 0.8333, 0.2276], ["Ga", 0.5, 0.0, 0.2276], ["Ga", 0.6667, 0.3333, 0.2276], ["Ga", 0.8333, 0.6667, 0.2276], ["Ga", 0.8333, 0.1667, 0.2276], ["N", 0.1667, 0.6667, 0.2416], ["N", 0.3333, 1.0, 0.2416], ["N", 0.1667, 0.1667, 0.2416], ["N", 0.3333, 0.5, 0.2416], ["N", 0.5, 0.8333, 0.2416], ["N", 0.5, 0.3333, 0.2416], ["N", 0.6667, 0.6667, 0.2416], ["N", 0.8333, 1.0, 0.2416], ["N", 0.6667, 0.1667, 0.2416], ["N", 0.8333, 0.5, 0.2416], ["N", 0.0, 0.8333, 0.2416], ["N", 1.0, 0.3333, 0.2416], ["H", 0.3333, 1.0, 0.2639], ["H", 0.1667, 0.1667, 0.2639], ["H", 0.3333, 0.5, 0.2639], ["H", 0.5, 0.8333, 0.2639], ["H", 0.6667, 0.6667, 0.2639], ["H", 0.6667, 0.1667, 0.2639], ["H", 0.8333, 0.5, 0.2639], ["H", 0.0, 0.8333, 0.2639], ["H", 1.0, 0.3333, 0.2639], ["O", 0.9877, 0.654, 0.7039], ["O", 0.834, 0.677, 0.9653], ["Dy", 0.2861, 0.2027, 0.7424], ["Dy", 0.3458, 0.9753, 0.7969], ["Dy", 0.7923, 0.2484, 0.6831], ["O", 0.0048, 0.2877, 0.7025], ["Dy", 0.497, 0.5501, 0.7409], ["O", 0.993, 0.0003, 0.9555], ["Dy", 0.5233, 0.8594, 0.8639], ["Dy", 0.8558, 0.5168, 0.934], ["Dy", 0.3165, 0.4441, 0.863], ["Dy", 0.7025, 0.7085, 0.6755], ["O", 0.5452, 0.2047, 0.8864], ["O", 0.3382, 0.3874, 0.7116], ["O", 0.0002, 0.4941, 0.9607], ["O", 0.1265, 0.7924, 0.6548], ["O", 0.5684, 0.7423, 0.7139], ["Dy", 0.1661, 0.7168, 0.741], ["O", 0.9603, 0.4066, 0.7916], ["O", 0.1788, 0.3372, 0.6539], ["O", 0.341, 0.8431, 0.8892], ["O", 0.1914, 0.3528, 0.9576], ["O", 0.6429, 0.8382, 0.6532], ["O", 0.716, 0.0201, 0.8878], ["Dy", 0.5783, 0.1567, 0.7414], ["O", 0.2231, 0.0147, 0.9088], ["O", 0.1202, 0.0312, 0.712], ["O", 0.1175, 0.8254, 0.8435], ["O", 0.953, 0.9438, 0.6538], ["O", 0.6613, 0.3175, 0.6578], ["O", 0.7404, 0.6561, 0.9173], ["O", 0.925, 0.8584, 0.8776], ["O", 0.9977, 0.9815, 0.8277], ["O", 0.644, 0.533, 0.7092], ["Dy", 0.0195, 0.8529, 0.9241], ["O", 0.1955, 0.5029, 0.9001], ["O", 0.8681, 0.1572, 0.6531], ["Dy", 0.145, 0.6391, 0.8724], ["O", 0.5349, 0.5305, 0.6537], ["O", 0.453, 0.9938, 0.6551], ["O", 0.6767, 0.355, 0.9597], ["O", 0.8526, 0.7044, 0.8291], ["O", 0.055, 0.6846, 0.9122], ["O", 0.8475, 0.357, 0.9067], ["Dy", 0.167, 0.1741, 0.8066], ["O", 0.3274, 0.655, 0.6583], ["Dy", 0.8015, 0.0128, 0.9309], ["Dy", 0.4902, 0.8532, 0.6815], ["O", 0.4852, 0.9985, 0.9566], ["O", 0.7638, 0.1618, 0.7744], ["Dy", 0.6831, 0.7177, 0.8016], ["O", 0.2026, 0.7211, 0.7897], ["O", 0.0608, 0.1622, 0.7616], ["O", 0.4539, 0.2012, 0.771], ["O", 0.8451, 0.1783, 0.9587], ["O", 0.293, 0.6105, 0.84], ["O", 0.9949, 0.509, 0.6573], ["Dy", 0.283, 0.5722, 0.793], ["O", 0.7936, 0.3429, 0.7287], ["O", 0.3045, 0.1662, 0.6554], ["Dy", 0.98, 0.3021, 0.7487], ["O", 0.1825, 0.0093, 0.7758], ["Dy", 0.2135, 0.4785, 0.6886], ["Dy", 0.2735, 0.9856, 0.6827], ["O", 0.1762, 0.5245, 0.7421], ["Dy", 0.8008, 0.5366, 0.737], ["Dy", 0.5206, 0.1887, 0.9343], ["Dy", 0.9837, 0.615, 0.8087], ["Dy", 0.4901, 0.3436, 0.6783], ["Dy", 0.5209, 0.3556, 0.8055], ["O", 0.6567, 0.0479, 0.7106], ["O", 0.3121, 0.8398, 0.7084], ["Dy", 0.6805, 0.6695, 0.8705], ["O", 0.5003, 0.6651, 0.8905], ["O", 0.4564, 0.9768, 0.8365], ["Dy", 0.0485, 0.1383, 0.6758], ["O", 0.6878, 0.8303, 0.842], ["O", 0.9685, 0.7063, 0.7625], ["Si", 0.8123, 0.2652, 0.8028], ["O", 0.9958, 0.1528, 0.9066], ["O", 0.4677, 0.9531, 0.7633], ["O", 0.6492, 0.5319, 0.7724], ["O", 0.6881, 0.8113, 0.9584], ["Dy", 0.9949, 0.9282, 0.7523], ["O", 0.9414, 0.5082, 0.8512], ["O", 0.1478, 0.8464, 0.9618], ["Dy", 0.7538, 0.2944, 0.8645], ["Dy", 0.2006, 0.1846, 0.9296], ["Si", 0.6959, 0.6703, 0.9505], ["Dy", 0.3783, 0.5421, 0.9292], ["Dy", 0.9146, 0.081, 0.8599], ["O", 0.3424, 0.1633, 0.828], ["Dy", 0.6239, 0.9016, 0.7499], ["O", 0.8326, 0.194, 0.8326], ["O", 0.1283, 0.2652, 0.8449], ["O", 0.4285, 0.1713, 0.7111], ["Si", 0.9807, 0.8454, 0.8448], ["O", 0.3357, 0.3801, 0.782], ["O", 0.5346, 0.5159, 0.8385], ["Dy", 0.2895, 0.8152, 0.9356], ["O", 0.3395, 0.6765, 0.9592], ["O", 0.4946, 0.6947, 0.7767], ["O", 0.7864, 0.8651, 0.767], ["O", 0.7077, 0.3231, 0.8135], ["Dy", 0.3478, 0.0425, 0.8672], ["O", 0.3575, 0.1915, 0.96], ["O", 0.8511, 0.6467, 0.6546], ["Dy", 0.0205, 0.3514, 0.9291], ["O", 0.349, 0.358, 0.9042], ["O", 0.5446, 0.5407, 0.9604], ["Si", 0.9913, 0.6503, 0.6681]]}, "definitions": "The barrier for holes is the channel's valence edge less the insulator's, and that for electrons is the insulator's conduction edge less the channel's. By our own rule, the glass's valence edge passes over one filled level for every 20 anions, which in oxides usually puts it 0.2 to 0.7 eV under the highest, and with nitrogen can put it further. Its conduction edge passes over up to as many empty levels that are spread over fewer than ten atoms.", "run_times": ["r²SCAN and HSE06 on the channel's crystal in our DFT code (4 atoms): 11 s on 16 vCPUs (Intel Xeon).", "melt, quench and vibrations of the glass with PET-MAD, 6 runs (102 atoms): 1,871 to 2,344 s each on 4 vCPUs (AMD EPYC, Intel Xeon).", "r²SCAN relaxation of the glass in our DFT code, 6 runs (102 atoms): 235 to 372 s each on 16 vCPUs (AMD EPYC, Intel Xeon).", "levels of the glass in our DFT code, once with HSE06 and twice with dielectric-dependent PBE0, 6 runs (102 atoms): 291 to 630 s each on 16 vCPUs (AMD EPYC, Intel Xeon).", "melt and quench of the insulator on the channel with PET-MAD, 10 runs (279 atoms): 554 to 1,797 s each on 16 vCPUs (AMD EPYC, Intel Xeon).", "r²SCAN relaxation of the stack in our DFT code, 10 runs (369 atoms): 335 to 1,043 s each on 16 vCPUs (Intel Xeon)."]}